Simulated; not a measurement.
{"formula": "ZrPN3", "space_group": "C2/c", "property": "Bader charges", "method": {"name": "r²SCAN, with Bader's analysis of the density", "program": "our DFT code", "known_error": "In our tests on over 100 crystals, our DFT code's and VASP's mean charges of an element differed by 0.01 e in the median, and by about 0.3 e at most, in perchlorates, where our DFT code's match a calculation with all the electrons."}, "notes": ["Sites are numbered by element in the order of the structure's list, and are given only where an element's atoms differ by 0.05 e or more.", "A Bader charge is not an oxidation state: in a salt it's usually smaller, and in an alloy it also counts how the atoms share the space.", "Our own script averages the atoms' charges, and gives any maximum of the density on a bond between two like atoms of a non-metal or metalloid to those atoms.", "The remaining notes are on the crystal's structure and ground state.", "The gap in r²SCAN is typically 20 to 30% too narrow, by our tests."], "structure": {"cell": {"a": 9.821, "b": 8.862, "c": 5.261, "beta": 105.36}, "sites": [["Zr", "4e", 0, 0.1034, 0.25], ["Zr", "4e", 0, 0.6739, 0.25], ["P", "8f", 0.2097, 0.4079, 0.2533], ["N", "8f", 0.1211, 0.1043, 0.6561], ["N", "8f", 0.1285, 0.2578, 0.1343], ["N", "8f", 0.1435, 0.4698, 0.5002]], "relaxed_in": "r²SCAN", "starting_structure": "a calculated one from the Alexandria database"}, "values": {"mean_charges_e": {"Zr": 2.48, "P": 3.58, "N": -2.02}, "charges_of_unlike_sites_e": {"N1": -2.01, "N2": -1.94, "N3": -2.11}, "mean_basin_volumes_Å3": {"Zr": 10.6, "P": 3.5, "N": 13.7}}, "ground_state": {"method": "r²SCAN", "program": "our DFT code", "energy_above_hull_meV_per_atom": 0, "magnetic_order": "none"}, "run_times": {"this_property": ["Our DFT code, r²SCAN single point with Bader charges (20 atoms, 180 k-points): 16 s on 16 vCPUs (AMD EPYC)."]}}